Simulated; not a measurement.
{"formula": "Mo2IrPd", "space_group": "Pmm2", "property": "relaxed structure and formation energy", "method": {"name": "r²SCAN", "program": "dft", "known_error": "On alloys and other crystals with few anions or none in our tests, it missed measured formation enthalpies by 0.05 eV per atom and volumes by 1.5% on average. Its competing phases and elements may have used any of our builds. Put on one zero, their energies agreed within 0.13 meV per atom in nine of ten, but about one magnetic run in fifty ended in another state."}, "notes": ["A learned potential took the relaxation's first steps, and DFT finished it. No distortion of lower symmetry was looked for, except any that an order of spins or orbitals brings, so the crystal may be unstable against one.", "The values with spin–orbit coupling rest on a further run, with no atom moved. All the others leave it out.", "The hull is built from a list of measured and predicted phases of these elements, in the same method. Most of those were relaxed by a learned potential and then loosely by DFT, which in a few left the potential's cell as it was.", "In our tests the cohesive energies of 22 transition metals missed by 0.4 eV per atom on average, and a compound carries its elements' errors in proportion.", "The states at the Fermi level are averaged over about 0.1 eV.", "A label such as Mo1 counts that element's sites, in the structure's order.", "The formation energy is relative to bcc Mo, fcc Ir and fcc Pd (ferromagnetic in r²SCAN, unlike the real metal; the moments lower that metal by about 10 meV per Pd atom).", "Our list of phases has no other structure of this formula, so none was compared."], "structure": {"cell": {"a": 2.747, "b": 4.435, "c": 4.864}, "sites": [["Mo", "1a", 0, 0, 0], ["Mo", "1b", 0, 0.5, 0.3355], ["Ir", "1c", 0.5, 0, 0.5], ["Pd", "1d", 0.5, 0.5, 0.8374]], "relaxed_in": "r²SCAN", "before_relaxation": {"source": "a calculated one from the Open Quantum Materials Database", "space_group": "Pmm2", "cell": {"a": 2.765, "b": 4.464, "c": 4.887}, "sites": [["Mo", "1a", 0, 0, 0], ["Mo", "1b", 0, 0.5, 0.3361], ["Ir", "1c", 0.5, 0, 0.5006], ["Pd", "1d", 0.5, 0.5, 0.8377]]}}, "values": {"formation_energy_eV_per_atom": -0.159, "energy_above_hull_meV_per_atom": 41, "cohesive_energy_eV_per_atom": 5.78, "band_gap_eV": 0.0, "states_at_fermi_level_per_eV_per_atom": 0.63, "unenhanced_sommerfeld_coefficient_mJ_per_K2_per_mol_of_atoms": 1.49, "density_g_per_cm3": 13.74, "volume_Å3_per_atom": 14.82, "magnetic_order": "none", "formation_energy_with_spin_orbit_eV_per_atom": -0.159, "band_gap_with_spin_orbit_eV": 0.0, "states_at_fermi_level_with_spin_orbit_per_eV_per_atom": 0.64, "dimensions_of_bonding": 3, "is_polar": true, "nearest_neighbours_Å": {"Mo–Ir": 2.73, "Mo–Pd": 2.73}, "neighbours": {"Mo1": "4 Pd at 2.73 Å, 4 Mo at 2.75 Å and 4 Ir at 2.79 Å [anticuboctahedron]", "Mo2": "4 Ir at 2.73 Å, 4 Mo at 2.75 Å and 4 Pd (2 at 2.79 and 2 at 2.80 Å) [anticuboctahedron]", "Ir": "8 Mo (4 at 2.73 and 4 at 2.79 Å), 2 Ir at 2.75 Å and 2 Pd at 2.76 Å [anticuboctahedron]", "Pd": "8 Mo (4 at 2.73, 2 at 2.79 and 2 at 2.80 Å), 2 Pd at 2.75 Å and 2 Ir at 2.76 Å [anticuboctahedron]"}, "lowest_mixture_of_other_formulas": [{"formula": "MoIr", "space_group": "Pmma", "share_of_atoms": 0.5, "formation_energy_eV_per_atom": -0.34, "structure_is_from": "the Materials Project"}, {"formula": "MoPd2", "space_group": "Immm", "share_of_atoms": 0.375, "formation_energy_eV_per_atom": -0.079, "structure_is_from": "the Materials Project"}, {"formula": "Mo", "share_of_atoms": 0.125}], "energy_above_that_mixture_meV_per_atom": 41}, "notes_on_the_results": {"notes": ["No lower state came from starting with parallel or opposed spins."]}, "run_times": {"relaxation_and_ground_state": ["The learned potential PET-MAD, first guess at the structure, which DFT may not use (4 atoms): 14 s on 4 vCPUs (AMD EPYC).", "r²SCAN single point, 12 runs: from 5 s (4 atoms, 528 k-points, light settings) to 24 s (8 atoms, 256 k-points, spin-polarised, light settings) on 4 vCPUs (AMD EPYC), summing to 2.6 min.", "r²SCAN relaxation (4 atoms, 600 k-points, 5 steps): 17 s on 4 vCPUs (AMD EPYC).", "r²SCAN relaxation (4 atoms, 3,520 k-points, 5 steps): 18 s on 16 vCPUs (AMD EPYC).", "r²SCAN single point with band energies (4 atoms, 672 k-points, bands at 570 k-points): 19 s on 4 vCPUs (AMD EPYC).", "r²SCAN single point with density of states (4 atoms, 2,592 k-points): 29 s on 4 vCPUs (AMD EPYC).", "r²SCAN+SOC single point with density of states (4 atoms, 2,592 k-points): 32 s on 16 vCPUs (AMD EPYC).", "Together these used 29 vCPU-minutes."]}}